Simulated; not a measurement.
{"formula": "C12H12N2O6", "space_group": "P-1", "property": "relaxed structure and formation energy", "method": {"name": "r²SCAN+rVV10", "program": "dft", "known_error": "On molecular and organic crystals with hydrogen in our tests, none with a Hubbard U, it put 14 formation energies 0.1 eV per atom below their measured enthalpies, and made volumes 5% too small, on average. Its competing phases and elements may have used any of our builds. Put on one zero, their energies agreed within 0.13 meV per atom in nine of ten, but about one magnetic run in fifty ended in another state."}, "notes": ["The hull is built from a list of measured and predicted phases of these elements, in the same method. Most of those were relaxed by a learned potential and then loosely by DFT, which in a few left the potential's cell as it was.", "The formation energy leaves out zero-point energy, which matters with so much hydrogen, and in our tests those of compounds rich in N–H bonds lay 0.06 to 0.19 eV per atom below their measured enthalpies.", "The cohesive energy is relative to free atoms, and not to free molecules.", "An organic compound can lie far above the hull and still keep, since its bonds change only over high barriers.", "The groups are judged by their atoms' distances, and leave out bonds to metals.", "A label such as C1 counts that element's sites, in the structure's order.", "The formation energy is relative to graphite, H₂ molecules, O₂ molecules and N₂ molecules.", "Our list of phases has no other structure of this formula, so none was compared.", "In a crystal of molecules, the gap in r²SCAN+rVV10 was typically 35 to 45% narrower than by G₀W₀ in our tests."], "structure": {"cell": {"a": 3.586, "b": 9.036, "c": 9.81, "alpha": 109.11, "beta": 98.96, "gamma": 100.36}, "sites": [["C", "2i", 0.0176, 0.2161, 0.2135], ["C", "2i", 0.0303, 0.5106, 0.7101], ["C", "2i", 0.0879, 0.3687, 0.3259], ["C", "2i", 0.1637, 0.81, 0.9294], ["C", "2i", 0.2909, 0.6848, 0.9647], ["C", "2i", 0.4686, 0.071, 0.5633], ["H", "2i", 0.0104, 0.6113, 0.3674], ["H", "2i", 0.1088, 0.1197, 0.2421], ["H", "2i", 0.2335, 0.3896, 0.4378], ["H", "2i", 0.2199, 0.9258, 0.0185], ["H", "2i", 0.315, 0.4475, 0.8741], ["H", "2i", 0.4437, 0.8386, 0.2236], ["O", "2i", 0.3147, 0.1726, 0.5401], ["O", "2i", 0.4, 0.9339, 0.3066], ["O", "2i", 0.4726, 0.6986, 0.0922], ["N", "2i", 0.2133, 0.539, 0.8508]], "relaxed_in": "r²SCAN+rVV10", "before_relaxation": {"source": "a measured one from the Crystallography Open Database", "space_group": "P-1", "cell": {"a": 3.767, "b": 9.162, "c": 9.898, "alpha": 109.61, "beta": 98.86, "gamma": 97.66}, "sites": [["C", "2i", 0.014, 0.218, 0.2108], ["C", "2i", 0.0331, 0.5127, 0.7147], ["C", "2i", 0.0837, 0.3691, 0.3207], ["C", "2i", 0.1648, 0.8075, 0.9275], ["C", "2i", 0.2898, 0.6832, 0.9638], ["C", "2i", 0.4712, 0.0715, 0.563], ["H", "2i", 0.001, 0.5942, 0.3534], ["H", "2i", 0.096, 0.1346, 0.2365], ["H", "2i", 0.216, 0.3863, 0.4167], ["H", "2i", 0.216, 0.9117, 0.0065], ["H", "2i", 0.306, 0.4629, 0.8768], ["H", "2i", 0.442, 0.8446, 0.2313], ["O", "2i", 0.3303, 0.1737, 0.5413], ["O", "2i", 0.409, 0.9353, 0.3093], ["O", "2i", 0.4653, 0.6969, 0.089], ["N", "2i", 0.2146, 0.5401, 0.8529]]}}, "values": {"formation_energy_eV_per_atom": -0.444, "energy_above_hull_meV_per_atom": 186, "cohesive_energy_eV_per_atom": 5.04, "band_gap_eV": 2.99, "gap_is_direct": true, "least_direct_gap_eV": 2.99, "density_g_per_cm3": 1.62, "volume_Å3_per_atom": 8.98, "magnetic_order": "none", "covalent_groups_of_non_metals_per_formula_unit": {"C5H5NO": 2, "C2H2O4": 1}, "dimensions_of_bonding": 0, "is_polar": false, "nearest_neighbours_Å": {"H–O": 1.03, "H–N": 1.04, "C–H": 1.08, "C–O": 1.22}, "neighbours": {"C1, C3 and C4": "1 H at 1.08 Å and 2 C at 1.37 to 1.41 Å (C–C–C 118 to 121°)", "C2": "1 H at 1.08 Å, 1 N at 1.35 Å and 1 C at 1.37 Å (N–C–C 120°)", "C5": "1 O at 1.27 Å, 1 N at 1.37 Å and 1 C at 1.41 Å", "C6": "2 O at 1.22 and 1.31 Å (126° apart) and 1 C at 1.54 Å", "H1, H2, H3 and H4": "1 C at 1.08 Å", "H5": "1 N at 1.04 Å, facing 1 O at 1.73 Å (N–H···O 174°)", "H6": "1 O at 1.03 Å, facing 1 O at 1.51 Å (O–H···O 175°)", "O1 and O3": "1 C at 1.22 to 1.27 Å", "O2": "1 H at 1.03 Å and 1 C at 1.31 Å", "N": "1 H at 1.04 Å and 2 C at 1.35 and 1.37 Å (C–N–C 124°)"}, "lowest_mixture_of_other_formulas": [{"formula": "(NH4)4(CO3)(HCO3)2·H2O", "space_group": "Fmm2", "share_of_atoms": 0.578, "formation_energy_eV_per_atom": -0.915, "structure_is_from": "the Materials Project"}, {"formula": "C", "share_of_atoms": 0.328}, {"formula": "H2O", "space_group": "R-3", "share_of_atoms": 0.094, "formation_energy_eV_per_atom": -1.067, "structure_is_from": "the Materials Project"}], "energy_above_that_mixture_meV_per_atom": 186}, "measured": ["Measured at 298 K: a = 3.767 Å, b = 9.162 Å, c = 9.898 Å, α = 109.61°, β = 98.86° and γ = 97.66° (Kashino et al., Acta Crystallographica C, 2001; COD 2011936). The relaxed volume is 7.8% smaller. In the measured cell, the relaxed fractional coordinates put every atom but H within 0.06 Å of its measured place, and every H within 0.20 Å. A measured place of H is often rough, above all where it was found with X-rays, which hardly see H and put it too near the atom that it is bonded to.", "Measured: volume 9.74 Å³/atom (298 K, diffraction)."], "notes_on_the_results": {"notes": ["DFT reaches this structure both by itself and after a learned potential has taken the relaxation's first steps. No distortion of lower symmetry was looked for, except any that an order of spins or orbitals brings, so the crystal may be unstable against one.", "Its volume ends 8% smaller than in the measured structure from which it began. The calculation leaves out thermal and zero-point expansion.", "The strongest bonds, judged by their lengths, form separate C₅H₅ON and C₂H₂O₄ groups, and the shortest contact between those is H–O at 1.51 Å. Between atoms other than H it is O–O at 2.54 Å.", "No moments survive from a start with parallel spins.", "The band gap is direct, at Γ. The conduction bands are as low at the zone-boundary point k = (0, 0, 0.5), to within 0.01 eV. Here k is in the reciprocal axes of the conventional cell."]}, "run_times": {"relaxation_and_ground_state": ["The learned potential PET-MAD, first guess at the structure, which DFT may not use (32 atoms): 22 s on 4 vCPUs (AMD EPYC).", "r²SCAN+rVV10 single point, 2 runs (32 atoms, 36 k-points, spin-polarised): 7 to 8 s each on 16 vCPUs (AMD EPYC).", "r²SCAN+rVV10 relaxation, 5 runs (32 atoms): from 8 s (40 k-points, 2 steps) to 24 s (36 k-points, 14 steps) on 16 vCPUs (AMD EPYC), summing to 66 s.", "r²SCAN+rVV10 single point with band energies, 2 runs (32 atoms, 40 k-points): 7 s (bands at 30 k-points) and 9 s (bands at 131 k-points) on 16 vCPUs (AMD EPYC).", "Together these used 27 vCPU-minutes."]}}